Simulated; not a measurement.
{"formula": "SrIrV2O8", "space_group": "P-3m1", "property": "phonon spectrum", "method": {"name": "harmonic phonons by finite displacements in r²SCAN", "program": "Our DFT code for the forces and phonopy 4.13 for the dynamical matrices, with our own scripts for the force constants, their interpolation and the sums", "known_error": "In our tests of r²SCAN, 11 of 136 crystals with a measured structure had an imaginary mode, and in 7 crystals whose lowest mode was at 20i to 73i cm⁻¹, VASP's lay within 9 cm⁻¹ of it. Those tests had phonopy's usual interpolation, and not this one, which hasn't been tested against measurement. It's least sure for the softest sound waves, which it can make too stiff or too soft, above all in layers, chains or molecules."}, "notes": ["The force constants are from frozen waves at 6 distinct wavevectors, on a superlattice that is at least 11 Å across.", "Its magnetic state has less symmetry than its space group, as has any distortion that comes with it, which can split modes, and where it makes two kinds of one named point, the softer is listed.", "The electrons are smeared by 0.15 eV, which weakens any anomaly that comes from the Fermi surface.", "The zone's boundary is listed only where a wave doubles the cell.", "The k-points can move a metal's low modes far: in our tests a denser mesh raised one by half in one metal, and made a large imaginary one real in another.", "The spectrum is that of this magnetic state, and weak moments that the real metal lacks could hide an instability.", "A negative frequency is an imaginary one.", "The values leave out spin–orbit coupling.", "The remaining notes are on the crystal's structure and ground state.", "Without a U, r²SCAN can turn an insulating oxide or halide with moments into a metal.", "The magnetic orders were compared without spin–orbit coupling, which is strong on Ir, and can change which is lowest.", "r²SCAN can give a metal moments that are too large, or that the real one lacks, and can choose the wrong order."], "caution": "Some of these results are doubtful; see the notes after them.", "structure": {"cell": {"a": 5.507, "c": 6.731}, "sites": [["Sr", "1a", 0, 0, 0], ["Ir", "1b", 0, 0, 0.5], ["V", "2d", "1/3", "2/3", 0.2427], ["O", "2d", "1/3", "2/3", 0.9987], ["O", "6i", 0.1602, 0.8398, 0.3194]], "relaxed_in": "r²SCAN", "starting_structure": "a calculated one from the Alexandria database"}, "values": {"has_imaginary_modes": true, "most_imaginary_frequency_cm-1": -84, "most_imaginary_at": "A", "highest_frequency_cm-1": 965, "optical_frequencies_at_gamma_cm-1": [-25, -19, 28, 76, 94, 163, 172, 174, 204, 204, 211, 228, 258, 263, 265, 273, 292, 347, 353, 369, 379, 425, 425, 432, 432, 745, 767, 777, 781, 881, 930, 938, 965], "frequencies_at_zone_boundary_cm-1": {"A": [-84, -81, 31, 55, 56, 83, 91, 116, 147, 149, 151, 205, 205, 212, 212, 269, 270, 272, 272, 298, 348, 354, 357, 397, 413, 414, 441, 441, 744, 768, 778, 782, 873, 914, 948, 957], "L": [-76, 48, 62, 68, 105, 125, 132, 147, 164, 164, 190, 235, 239, 239, 244, 246, 254, 263, 265, 278, 317, 323, 334, 379, 428, 430, 437, 467, 584, 676, 778, 813, 874, 901, 932, 933], "M": [-22, -12, 57, 67, 70, 134, 137, 144, 175, 196, 208, 223, 234, 243, 243, 251, 255, 260, 271, 281, 322, 340, 343, 362, 410, 450, 451, 451, 642, 757, 776, 812, 877, 890, 928, 932]}, "dispersion_cm-1": {"(ζ, 0, 0)": {"ζ = 0": [-25, -19, 0, 0, 0, 28, 76, 94, 163, 172, 174, 204, 204, 211, 228, 258, 263, 265, 273, 292, 347, 353, 369, 379, 425, 425, 432, 432, 745, 767, 777, 781, 881, 930, 938, 965], "ζ = 1/4*": [-18, 26, 30, 48, 73, 85, 127, 130, 150, 176, 181, 208, 209, 222, 224, 253, 258, 272, 299, 305, 323, 331, 352, 367, 418, 436, 441, 448, 674, 720, 781, 786, 884, 919, 929, 943], "ζ = 1/2": [-20, -9, 65, 66, 71, 130, 131, 147, 163, 193, 208, 225, 234, 242, 243, 249, 254, 256, 265, 275, 322, 330, 333, 368, 409, 449, 449, 452, 581, 678, 778, 808, 879, 890, 928, 932]}, "(ζ, ζ, 0)": {"ζ = 0": [-25, -19, 0, 0, 0, 28, 76, 94, 163, 172, 174, 204, 204, 211, 228, 258, 263, 265, 273, 292, 347, 353, 369, 379, 425, 425, 432, 432, 745, 767, 777, 781, 881, 930, 938, 965], "ζ = 1/3*": [-40, 22, 30, 112, 112, 127, 154, 157, 184, 200, 211, 212, 222, 227, 229, 244, 249, 251, 288, 311, 317, 324, 338, 346, 436, 439, 441, 459, 666, 698, 762, 806, 883, 884, 928, 929], "ζ = 1/2": [-22, -12, 57, 67, 70, 134, 137, 144, 175, 196, 208, 223, 234, 243, 243, 251, 255, 260, 271, 281, 322, 340, 343, 362, 410, 450, 451, 451, 642, 757, 776, 812, 877, 890, 928, 932]}, "(0, 0, ζ)": {"ζ = 0": [-25, -19, 0, 0, 0, 28, 76, 94, 163, 172, 174, 204, 204, 211, 228, 258, 263, 265, 273, 292, 347, 353, 369, 379, 425, 425, 432, 432, 745, 767, 777, 781, 881, 930, 938, 965], "ζ = 1/4*": [-66, -63, 30, 35, 36, 54, 91, 110, 154, 160, 161, 205, 205, 211, 221, 264, 267, 269, 272, 295, 348, 353, 361, 390, 418, 419, 438, 438, 745, 768, 777, 781, 878, 920, 944, 961], "ζ = 1/2": [-84, -81, 31, 55, 56, 83, 91, 116, 147, 149, 151, 205, 205, 212, 212, 269, 270, 272, 272, 298, 348, 354, 357, 397, 413, 414, 441, 441, 744, 768, 778, 782, 873, 914, 948, 957]}}, "density_of_states": {"bin_width_cm-1": 50, "percent_of_modes": [4, 6, 8, 9, 12, 10, 11, 3, 9, 2, 0, 0, 1, 2, 2, 5, 2, 4, 7, 0], "percent_imaginary": 3.5}, "mean_frequency_cm-1": null, "zero_point_energy_meV_per_atom": null, "vibrational_entropy_J_per_K_mol_atoms": null, "isochoric_heat_capacity_J_per_K_mol_atoms": null}, "ground_state": {"method": "r²SCAN", "program": "our DFT code", "energy_above_hull_meV_per_atom": 81, "magnetic_order": "antiferromagnetic", "kind_of_order_is_decided_in_this_method": false}, "notes_on_the_results": {"notes": ["For the interpolation, each force constant is shared among its pair's periodic images, with weights that fall as the seventh power of their distance, and the shares are then adjusted to meet Born and Huang's conditions of rotational invariance and zero stress. That leaves the modes at the superlattice's own wavevectors as they were calculated.", "The imaginary modes weren't calculated again with more k-points, although too few can make one where the bands are steep.", "There are imaginary modes at 6 of the 6 wavevectors that were calculated. The lowest calculated mode is 84i cm⁻¹ at A. It has 57% of its kinetic energy on O and 40% on Sr. O moves furthest. So in r²SCAN the crystal would distort at 0 K, but that functional can invent such a mode in a magnetic metal. In our test it gave a stable ferromagnet (hcp Co) a mode of about 250i cm⁻¹ in two codes, where PBEsol has a real one at 266 cm⁻¹.", "The sums over the modes don't count as values, since they need every mode to be real. With every imaginary mode, which is 3.5% of all, taken as a real one of the same size, the sums over the zone give a mean frequency of 366 cm⁻¹, a zero-point energy of 68.1 meV per atom, and at 298 K an entropy of 23.1 and a heat capacity of 18.8 J/(K·mol of atoms). The lowest gap in the spectrum runs from 397 to 409 cm⁻¹.", "It's calculated as a metal, without LO–TO splitting, so if the real crystal has a gap, the top of each band of modes may be too low.", "The forces are those of its calculated antiferromagnetic order at 0 K.", "The dispersion's lines are in the reciprocal axes of the conventional cell, and run from Γ up to the wave that doubles the primitive cell. A point with * is interpolated, which is least sure for the lowest branches, and can make a real mode imaginary, or an imaginary one real. The moments make some equivalent directions unlike. Each line is only one of those, and its indices don't say which.", "The remaining notes are on the crystal's structure and ground state.", "The magnetic order is undecided, since the lowest states are too close to rank with confidence.", "A distortion to a lower symmetry strains the crystal by up to 0.2% and shifts atoms by up to 0.02 Å, which is averaged out in the structure that is given.", "The ground state's Fermi level lies about 0.4 eV below a gap of about 1.6 eV, with 2 holes between them for every 24 atoms."]}, "run_times": {"this_property": ["Our DFT code, r²SCAN single point, 101 runs (spin-polarised): from 84 s (24 atoms, 192 k-points) to 9.8 min (48 atoms, 96 k-points) on 16 vCPUs (Intel Xeon), summing to 7.3 h.", "phonopy, phonon spectrum and thermal properties from given force constants (12 atoms): 2 s on 4 vCPUs (AMD EPYC).", "phonopy, phonon spectrum and thermal properties from given force constants (12 atoms): 4 s on 1 vCPU (Intel Xeon).", "phonopy, phonon density of states from given force constants (12 atoms): 2 s on 1 vCPU (Intel Xeon).", "phonopy, phonon dispersion from given force constants (12 atoms): 1 s on 1 vCPU (Intel Xeon).", "Together these used 117 vCPU-hours."]}}